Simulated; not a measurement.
{"film": "amorphous In–Ga–Zn oxide (In:Ga:Zn = 2:2:1)", "defect": "one added F", "series": "Added F atoms in amorphous In–Ga–Zn oxide (In:Ga:Zn = 2:2:1), from site to site", "method": "Plane-wave PAW DFT in our DFT code, at the one k-point (¼, ¼, ¼) and at the film's own fixed lattice. r²SCAN found the structures, with the middle of a smooth cutoff at 330 eV in the searches and then at 540 eV. HSE06, DD-PBE0 and HISS are single points at those structures, at 510 eV. DD-PBE0 has 1/ε∞ = 0.278 of exact exchange, by the film's calculated ε∞, and HISS is a double range-separated hybrid. An even number of electrons was relaxed without spin, and then tested for a lower magnetic state in r²SCAN, but not in the hybrids. \"HSE06, relaxed\" is no single point, but has each structure converged again in HSE06. At each charge DFT relaxed starting structures about the site. Where a first round of those gave a form of the wanted sort, with an even number of electrons, a learned potential proposed more. The lowest form of that sort was taken, which needn't be the lowest in the cell. Where hops were searched, it then settled, step by step, into any lower minimum that it reaches with its charge kept, either over less than 0.2 eV or, if that minimum is no hop away, by a way no higher than its lowest hop. The film wasn't annealed about it. Only the ion F⁻ was searched, between the film's atoms or in the place of an O that it pushes out. The first starts lay within about 3.5 Å of the chosen O, and were followed wherever they relaxed to. A formation energy has the Fermi level at the same method's conduction edge, counts F from ½F₂ at rest, and has Kumagai and Oba's correction for a charge's images. The edges are from a 2×2×2 mesh through Γ. Electrons that spread over more than a quarter of the atoms are the band's, and give no value. Atoms' charges and spins, lengths and harmonic wavenumbers are r²SCAN's, the last with all but the defect's own atoms held. A free energy adds the ideal gases, those atoms' modes and an O₂'s spin states, less the chosen O's three modes for each O of the film that those atoms include or replace, and no other change in the film's vibrations or edges. To see whether the glass itself had relaxed, each of r²SCAN's forms was undone and relaxed, which can miss a gain. A form one hop away wasn't, and may include one. It's the end of a hop that was recorded, and others may end lower. In, Ga and Zn count as bonded to O, F or N within 2.65, 2.35 and 2.5 Å, and to Cl within 0.35 more. Two anions are bonded within 2.1 Å, or 2.3 with Cl. A metal's count of O leaves out an added O₂. Its bond to O is broken or made if it passes that length by 0.15 Å on both sides. Coordinates are in Å from the middle of the defect's anions, or from the O that has most of a lone hole, as are a form's distances to the chosen site and to other forms. The film's change leaves out any atom that is added or taken out, with its bonds.", "film's_making": "The film is modelled by 8 cubic, periodic and stoichiometric cells of 168 atoms, with no surface and no hydrogen of their own. A learned potential cooled each from a melt, at 10 K/ps from 1,900 to 700 K, at no pressure. r²SCAN relaxed the cells to zero pressure, though a cube keeps a shear stress of about 1 GPa, and aged them: it put a vacancy (neutral, and +2) or a proton at each O, or a hydride beside each metal atom, relaxed, undid that and relaxed again, and kept any form that was over 0.04 eV lower with no O–O or metal–metal bond. A wider search can still find lower ones. A sputtered or ALD film isn't made so, and its structure may differ.", "known_errors": "At 30 sites of ten such defects in three compositions, r²SCAN's search was repeated with up to twice the starts and other random shakes. Of their 55 forms, 51 kept their energy within 0.05 eV. The other four differed by 0.3 to 0.5 eV (20 to 35% of r²SCAN's mean gap), two each way, so a search can miss a lower form. In cells four times as large, relaxed again in r²SCAN at the lower cutoff and with no new search, 55 formation energies moved by 0.13 eV, and 39 levels by 0.12 (root mean squares; both about 9% of that gap). Those of charged added O, of two holes and of two trapped electrons moved by up to 0.5. At the same structures, 16 r²SCAN levels differed in VASP by 0.04 eV, and 47 formation energies by 0.08 (root mean squares; 3 and 6% of that gap).", "lab_check": "No energy or level of this defect in an amorphous film was compared with a measurement, so those and their trends with composition are unchecked. In crystals, the enthalpies of making ZnF₂ and GaF₃ from their metals' oxides and F₂, with O₂ given off, were compared with measured ones, at 298 K and with r²SCAN's harmonic modes. HSE06's were 2.5% off (0.05 eV for each F; a root mean square), within our bar of 0.2 eV, r²SCAN's and DD-PBE0's 3%, and HISS's 6%. HSE06's gap of amorphous InGaZnO₄ is 21% under measured ones, and DD-PBE0's and HISS's are 8 to 9% over.", "cell": {"atoms": "In28 Ga28 Zn14 O98", "side_Å": 12.92, "film's_density_g/cm³": 5.88}, "site": "cell 1, site 137, an O that was chosen at random, apart from its cell's others", "cell's_gap_eV": {"r²SCAN": 1.49, "HSE06": 2.59, "DD-PBE0": 3.56, "HISS": 3.53, "HSE06, relaxed": 2.65}, "calculated_static_permittivity_in_the_correction": 12.5, "charges": [{"charge": "−1", "starting_structures": "45", "it_is": "a fluoride ion", "its_anions": [{"atom": "F", "its_metals_(and_how_many_O_each_has)": "In at 2.13 Å (5 O), In at 2.14 Å (5 O)", "Bader_charge_e": -0.8}], "from_the_chosen_site_Å": 2.66, "film's_change": {"furthest_move": "O by 0.59 Å", "move_over_0.5_Å": "1 O"}, "atoms_within_3.5_Å_xyz": "F 0.00 0.00 0.00; In -1.08 1.14 1.44; In 1.92 -0.88 0.37; O 1.05 -2.22 -1.03; O -2.51 1.07 -0.14; O 0.06 2.71 0.47; Zn 0.65 2.39 -1.31; O -1.58 -0.81 2.24; O 2.54 1.07 0.94; O 1.11 1.04 -2.60; O 1.40 -1.30 2.37; In -0.84 -3.01 -0.94; O 0.43 1.68 2.89; O 3.07 -0.34 -1.43; Ga 1.61 2.51 1.71; In 1.75 -1.26 -2.75", "its_own_atoms'_wavenumbers_cm⁻¹": [439, 269, 176], "formation_energy_eV": {"r²SCAN": -3.26, "HSE06": -3.19, "DD-PBE0": -3.64, "HISS": -3.81, "HSE06, relaxed": -3.22}, "of_which_the_images'_correction_in_r²SCAN_eV": 0.11, "to_add_for_a_free_energy_eV": {"against": "1 bar of F₂", "100 °C": 0.33, "250 °C": 0.45}}], "note_on_the_runs": "A run of rough relaxations has up to four, with the time of all and the steps of the longest.", "run_times": ["rough r²SCAN relaxations of a search, in our DFT code, 13 runs (168 to 169 atoms): 207 to 2,283 s each on 4 vCPUs (AMD EPYC, Intel Xeon).", "relaxations with a learned potential, and not DFT (169 atoms): 8 s on one shared H100.", "r²SCAN relaxation and single point, in our DFT code (169 atoms): 448 s on 8 vCPUs (Intel Xeon).", "single points in HSE06, DD-PBE0, HISS, with the search for lower states, in our DFT code (169 atoms): 50 s on one H100.", "HSE06 relaxation and single point, in our DFT code (169 atoms): 25 s on one H100.", "r²SCAN force constants by finite differences, in our DFT code, 2 runs (168 to 169 atoms): 223 to 694 s each on 8 vCPUs (AMD EPYC, Intel Xeon).", "the molecule F₂ in each method, with its modes, in our DFT code (2 atoms): 147 s on 8 vCPUs (AMD EPYC).", "rough r²SCAN relaxations of a search, in our DFT code (168 atoms): 8 s on one H200.", "r²SCAN relaxation and single point, in our DFT code (168 atoms): 14 s on one H100.", "single points in HSE06, DD-PBE0, HISS, with the search for lower states, in our DFT code (168 atoms): 48 s on one H200.", "HSE06 relaxation and single point, in our DFT code (168 atoms): 25 s on one H200.", "single points in r²SCAN, HSE06, DD-PBE0, HISS, with the search for lower states, in our DFT code (168 atoms): 119 s on one H200.", "single points in HSE06, with the search for lower states, in our DFT code (168 atoms): 37 s on one H200."]}